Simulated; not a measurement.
{"formula": "Y6PtAu5", "space_group": "Immm", "property": "Mössbauer parameters", "of": {"nucleus": "197Au"}, "method": {"name": "r²SCAN", "program": "dft", "known_error": "Those of linear gold(I) were 11 to 38% too small, and those of square-planar gold(III) up to 1.9 mm/s off, most of all where the measured one is near zero."}, "notes": ["Spin–orbit coupling is left out, which can move the gradients at and beside Pt and Au. In our tests it moved some heavy elements' by next to nothing, and Bi's in Bi₂Se₃ by over half.", "The line was fitted to shifts from −1.47 to +2.45 mm/s, so one outside that range may be further off."], "caution": "Some of these results are doubtful; see the notes after them.", "structure": {"cell": {"a": 5.042, "b": 7.153, "c": 15.112}, "sites": [["Y", "4g", 0, 0.2432, 0], ["Y", "8l", 0, 0.2537, 0.3363], ["Pt", "2b", 0, 0.5, 0.5], ["Au", "2c", 0.5, 0.5, 0], ["Au", "4i", 0, 0, 0.1727], ["Au", "4j", 0.5, 0, 0.3347]], "relaxed_in": "r²SCAN", "starting_structure": "a calculated one from the Alexandria database"}, "values": {"sites": {"Au1": {"isomer_shift_mm_per_s": null, "quadrupole_splitting_mm_per_s": -0.21, "Vzz_1e21_V_per_m2": -1.98, "asymmetry": 0.22, "Vzz_axis": "along a"}, "Au2": {"isomer_shift_mm_per_s": null, "quadrupole_splitting_mm_per_s": -0.11}, "Au3": {"isomer_shift_mm_per_s": null, "quadrupole_splitting_mm_per_s": 0.1, "Vzz_1e21_V_per_m2": 0.9, "asymmetry": 0.47, "Vzz_axis": "along a"}}}, "ground_state": {"method": "r²SCAN", "program": "dft", "energy_above_hull_meV_per_atom": 49, "magnetic_order": "none"}, "notes_on_the_results": {"notes": ["The parameters are for atoms at rest. Velocities are for the γ ray of 77.3 keV. The splitting has the sign of eQVzz, for the ground level's tabulated quadrupole moment Q of +547 mb (Stone, IAEA, INDC(NDS)-0833, 2021). A site's number counts its element's sites in the structure's order.", "At Au1 the isomer shift comes out as +6.02 mm/s.", "At Au1, a coarser mesh of k-points changes the quadrupole splitting by 0.03 mm/s.", "At Au2 the isomer shift comes out as +6.11 mm/s.", "At Au2, a coarser mesh of k-points changes the quadrupole splitting by 0.03 mm/s.", "So its gradient, in 10²¹ V/m², isn't given as a value: Vzz = −1.00 along b and η = 0.30.", "At Au3 the isomer shift comes out as +5.86 mm/s.", "At Au3, a coarser mesh of k-points changes the quadrupole splitting by 0.01 mm/s.", "By Löwdin's projections in the DFT code, Au1's d orbitals hold 9.60 electrons, and dxy + dx²−y² − (dxz + dyz)/2 − dz² is −0.01, with z along the axis of Vzz; Au2's d orbitals hold 9.60 electrons, and dxy + dx²−y² − (dxz + dyz)/2 − dz² is 0.00, with z along the axis of Vzz; Au3's d orbitals hold 9.60 electrons, and dxy + dx²−y² − (dxz + dyz)/2 − dz² is 0.00, with z along the axis of Vzz. These counts move charge from anions to cations, so they compare only between sites with like neighbours, and to about 0.03 electron. A positive imbalance makes Vzz more positive, but uneven p orbitals, which aren't counted, often outweigh it.", "The isomer shift is against a source in Pt, from the density at the nucleus by a straight line that is fitted to the measured shifts of 12 sites. It misses those by nearly a fifth of their range, so the shift isn't given as a value."]}, "run_times": {"this_property": ["r²SCAN single point with electric field gradients (12 atoms, 648 k-points): 3.1 min on 4 vCPUs (Intel Xeon).", "r²SCAN single point with electric field gradients on a coarser k-mesh as a check (12 atoms, 320 k-points): 68 s on 4 vCPUs (Intel Xeon).", "r²SCAN single point (12 atoms, 320 k-points): 16 s on 16 vCPUs (AMD EPYC).", "Together these used 21 vCPU-minutes."]}}